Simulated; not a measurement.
{"formula": "Ba4Y2Fe2O11", "space_group": "Pmc2_1", "property": "surface energy and band edges", "of": {"face": "(1 0 0)", "terminations": ["YFeO3, with O at 1.68 Å beneath it as cut", "O, with Ba at 0.45 Å beneath it as cut"]}, "method": {"name": "r²SCAN+U (U = 2.5 eV on Fe) on a slab", "program": "dft"}, "notes": ["The cut breaks 13.6 Ba–O (2.69 to 3.22 Å), 2.7 Fe–O (1.80 Å) and 2.7 Y–O (2.21 Å) bonds per nm², for the two new faces together.", "The slab's two sides differ, so its energy and stress are their means, and any pair of numbers is in the order of the terminations.", "In the slab's middle, the orbitals that have a U started from the crystal's own filling. Near its faces they went on from a thinner slab's, which had started from that too. The free atoms were slightly shaken. The outer ions' other fillings weren't searched, and one may lie lower.", "The slab is bare and stoichiometric. A learned potential (PET-OMat) chose its cut and starting positions, from which r²SCAN+U relaxed it, with its middle held.", "The remaining notes are on the crystal's structure and ground state.", "In our tests on oxides, the gap in r²SCAN with a U missed measured ones by 0.5 eV on average, and was about as often too wide as too narrow.", "r²SCAN+U can choose the wrong magnetic order, or give one to a crystal that really has none."], "caution": "Some of these results are doubtful; see the notes after them.", "structure": {"cell": {"a": 8.117, "b": 12.127, "c": 6.06}, "sites": [["Ba", "4c", 0.2276, 0.1071, 0], ["Ba", "4c", 0.2378, 0.3685, 0.4735], ["Y", "2a", 0, 0.3738, 0.9747], ["Y", "2b", 0.5, 0.1253, 0.502], ["Fe", "2a", 0, 0.1379, 0.485], ["Fe", "2b", 0.5, 0.3408, 0.9761], ["O", "2a", 0, 0.0199, 0.2951], ["O", "2a", 0, 0.2364, 0.729], ["O", "2a", 0, 0.2534, 0.2499], ["O", "2a", 0, 0.4873, 0.698], ["O", "2b", 0.5, 0.0198, 0.7909], ["O", "2b", 0.5, 0.2529, 0.2154], ["O", "2b", 0.5, 0.2912, 0.6982], ["O", "4c", 0.2276, 0.1286, 0.5083], ["O", "4c", 0.2929, 0.3939, 0.9911]], "relaxed_in": "r²SCAN+U (U = 2.5 eV on Fe)", "starting_structure": "a measured one from the Crystallography Open Database", "slab": {"atoms": 114, "thickness_A": 24.4, "surface_cell": {"a": 6.06, "b": 12.13, "gamma": 90.0}}}, "values": {"mean_surface_energy_J_per_m2": null, "ionisation_energy_eV": null, "electron_affinity_eV": null}, "ground_state": {"method": "r²SCAN+U", "program": "dft", "energy_above_hull_meV_per_atom": 12, "magnetic_order": "ferrimagnetic"}, "notes_on_the_results": {"notes": ["The slab, or the cell that it's set against, may not have kept the crystal's state of spins and orbitals, since the slab has under a quarter of that cell's gap. So its figures are unreliable, and none is given as a value."], "on_the_method": {"known_error": "None applies, since it gives no value."}}, "run_times": {"this_property": ["The learned potential PET-OMat, first guess at the structure, which DFT may not use (38 atoms): 10 s on 4 vCPUs (Intel Xeon).", "The learned potential PET-OMat, screening and relaxations of candidate slabs, 4 runs: from 86 s (at most 96 atoms, 1 face) to 7.0 min (at most 200 atoms, 8 faces) on 16 vCPUs (AMD EPYC), summing to 14 min.", "r²SCAN+U relaxation in a fixed cell, 10 runs (spin-polarised): from 56 s (38 atoms, 12 k-points, cell with vacuum, 8 steps) to 30 min (76 atoms, 18 k-points, cell with vacuum, 9 steps) on 16 vCPUs, summing to 1.9 h.", "r²SCAN+U relaxation in a fixed cell (38 atoms, 360 k-points, spin-polarised, 7 steps): 11 min on 32 vCPUs (Intel Xeon).", "r²SCAN+U single point, 14 runs (spin-polarised): from 13 s (38 atoms, 6 k-points, cell with vacuum) to 18 min (114 atoms, 15 k-points, cell with vacuum) on 16 vCPUs, summing to 64 min.", "r²SCAN+U single point, 3 runs (114 atoms, 45 k-points, spin-polarised, cell with vacuum): 17 to 42 min each on 32 vCPUs (Intel Xeon), summing to 86 min.", "r²SCAN+U single point with band energies, 4 runs (spin-polarised): from 21 s (38 atoms, 32 k-points, bands at 1 k-point) to 17 min (114 atoms, 10 k-points, bands at 17 k-points, cell with vacuum) on 16 vCPUs, summing to 28 min.", "HSE06 single point with band energies (38 atoms, 18 k-points, bands at 7 k-points, spin-polarised): 3.6 min on 32 vCPUs (Intel Xeon).", "HSE06 single point (38 atoms, 6 k-points, spin-polarised, cell with vacuum): 83 min on 16 vCPUs (Intel Xeon).", "HSE06 single point, unfinished, 2 runs (76 atoms, spin-polarised, cell with vacuum): 7.5 h (8 k-points) and 7.5 h (6 k-points) on 32 vCPUs (Intel Xeon).", "Together these used 615 vCPU-hours.", "These runs were for 4 cuts of its faces together."]}}